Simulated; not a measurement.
{"series": "A free film of non-polar orthorhombic (Pbcn) HfO2 with (101) faces, 8 layers of cations thick, at its crystal's own lattice, with n × (H2O taken up) on each face of the cell", "what_changes": "the number n", "about": "These values are gathered from the members' own records, and the series may have further members that aren't given here. A pair of members is compared in the methods that have both. The methods disagree on it if two put it in opposite orders, each by more than any stated margin, and it's otherwise too close to tell if one is within that margin. Signs are counted likewise. A percentage is null where the mean size is within the margin. Agreement between methods doesn't show that they're right.", "quantities": [{"quantity": "the mean surface energy of its two faces, against free H2O at 0 K, in J/m²", "methods_and_checks": ["Single points, in VASP unless another code is named, on r²SCAN+rVV10 structures that the learned potential PET-MAD searched, at 0 K with static nuclei. One-shot HSE06 is HSE06's energy and levels on r²SCAN+rVV10's orbitals, without self-consistency. r²SCAN+rVV10's adsorption energies of water, with no vibrations, against 10 heats measured on oxides' powders: 39% off on average (our mark is 25%), and 10 are too large in size; the changes between them are 59% off (mark 50%), and 26 of 33 go the right way. This missed our marks. r²SCAN+rVV10's adsorption energies of water and ammonia, with no vibrations, against 6 from thermal desorption off single faces of TiO2 and MgO: 24% off on average (our mark is 25%), and 5 are too large in size; the changes between them are 40% off (mark 50%), and 6 of 6 go the right way. This met our marks. r²SCAN+rVV10's surface energies with water, against 7 measured on powders: 62% off on average (our mark is 25%), and 0 are too large in size; the changes between them are 92% off (mark 50%), and 13 of 17 go the right way. This missed our marks. A search with twice the effort, from another seed, found a lower form, by over 0.02 J/m², in 3 of 34 films with an ending or moved ions that keep their phase. The largest gain was 0.09 J/m², or 8% of their mean surface energy. The records give the forms so found, but a film with no such start may have missed as much."], "members": [{"member": "n = 2", "note": "The bare film that its change counts from is only metastable, 0.13 J/m² over one that has left the phase, in r²SCAN+rVV10.", "r²SCAN+rVV10": 0.447, "r²SCAN": 0.334, "PBEsol": 0.287, "LDA": 0.218, "one-shot HSE06": 0.344}, {"member": "n = 3", "note": "The bare film that its change counts from is only metastable, 0.13 J/m² over one that has left the phase, in r²SCAN+rVV10.", "r²SCAN+rVV10": -0.064, "r²SCAN": -0.119, "PBEsol": -0.168, "LDA": -0.408, "one-shot HSE06": -0.043}], "agreement": {"margin": 0.02, "all methods": {"on_each_member's_sign": {"agree": 2, "disagree": 0}, "on_each_pair's_order": {"agree": 1, "disagree": 0}}, "r²SCAN against r²SCAN+rVV10": {"on_each_member's_sign": {"agree": 2, "disagree": 0}, "on_each_pair's_order": {"agree": 1, "disagree": 0}, "mean_difference": -0.084, "mean_absolute_difference_as_percent_of_the_mean_size": 32.9, "mean_absolute_difference_in_changes_between_members_as_percent_of_their_mean_size": 11.4}, "PBEsol against r²SCAN+rVV10": {"on_each_member's_sign": {"agree": 2, "disagree": 0}, "on_each_pair's_order": {"agree": 1, "disagree": 0}, "mean_difference": -0.132, "mean_absolute_difference_as_percent_of_the_mean_size": 51.7, "mean_absolute_difference_in_changes_between_members_as_percent_of_their_mean_size": 11.0}, "LDA against r²SCAN+rVV10": {"on_each_member's_sign": {"agree": 2, "disagree": 0}, "on_each_pair's_order": {"agree": 1, "disagree": 0}, "mean_difference": -0.286, "mean_absolute_difference_as_percent_of_the_mean_size": 112.1, "mean_absolute_difference_in_changes_between_members_as_percent_of_their_mean_size": 22.5}, "one-shot HSE06 against r²SCAN+rVV10": {"on_each_member's_sign": {"agree": 2, "disagree": 0}, "on_each_pair's_order": {"agree": 1, "disagree": 0}, "mean_difference": -0.041, "mean_absolute_difference_as_percent_of_the_mean_size": 24.3, "mean_absolute_difference_in_changes_between_members_as_percent_of_their_mean_size": 24.3}}}, {"quantity": "the film's energy over the compound's usual crystal, against free H2O at 0 K, in meV per cation", "methods_and_checks": ["Single points, in VASP unless another code is named, on r²SCAN+rVV10 structures that the learned potential PET-MAD searched, at 0 K with static nuclei. One-shot HSE06 is HSE06's energy and levels on r²SCAN+rVV10's orbitals, without self-consistency. r²SCAN+rVV10's adsorption energies of water, with no vibrations, against 10 heats measured on oxides' powders: 39% off on average (our mark is 25%), and 10 are too large in size; the changes between them are 59% off (mark 50%), and 26 of 33 go the right way. This missed our marks. r²SCAN+rVV10's adsorption energies of water and ammonia, with no vibrations, against 6 from thermal desorption off single faces of TiO2 and MgO: 24% off on average (our mark is 25%), and 5 are too large in size; the changes between them are 40% off (mark 50%), and 6 of 6 go the right way. This met our marks. r²SCAN+rVV10's surface energies with water, against 7 measured on powders: 62% off on average (our mark is 25%), and 0 are too large in size; the changes between them are 92% off (mark 50%), and 13 of 17 go the right way. This missed our marks. A search with twice the effort, from another seed, found a lower form, by over 0.02 J/m², in 3 of 34 films with an ending or moved ions that keep their phase. The largest gain was 0.09 J/m², or 8% of their mean surface energy. The records give the forms so found, but a film with no such start may have missed as much."], "members": [{"member": "n = 2", "note": "The bare film that its change counts from is only metastable, 0.13 J/m² over one that has left the phase, in r²SCAN+rVV10.", "r²SCAN+rVV10": 262.6, "r²SCAN": 199.0, "PBEsol": 224.5, "LDA": 254.3, "one-shot HSE06": 175.0}, {"member": "n = 3", "note": "The bare film that its change counts from is only metastable, 0.13 J/m² over one that has left the phase, in r²SCAN+rVV10.", "r²SCAN+rVV10": 100.0, "r²SCAN": 54.8, "PBEsol": 79.7, "LDA": 54.9, "one-shot HSE06": 51.6}], "agreement": {"margin": 3.0, "all methods": {"on_each_member's_sign": {"agree": 2, "disagree": 0}, "on_each_pair's_order": {"agree": 1, "disagree": 0}}, "r²SCAN against r²SCAN+rVV10": {"on_each_member's_sign": {"agree": 2, "disagree": 0}, "on_each_pair's_order": {"agree": 1, "disagree": 0}, "mean_difference": -54.4, "mean_absolute_difference_as_percent_of_the_mean_size": 30.0, "mean_absolute_difference_in_changes_between_members_as_percent_of_their_mean_size": 11.3}, "PBEsol against r²SCAN+rVV10": {"on_each_member's_sign": {"agree": 2, "disagree": 0}, "on_each_pair's_order": {"agree": 1, "disagree": 0}, "mean_difference": -29.2, "mean_absolute_difference_as_percent_of_the_mean_size": 16.1, "mean_absolute_difference_in_changes_between_members_as_percent_of_their_mean_size": 10.9}, "LDA against r²SCAN+rVV10": {"on_each_member's_sign": {"agree": 2, "disagree": 0}, "on_each_pair's_order": {"agree": 1, "disagree": 0}, "mean_difference": -26.7, "mean_absolute_difference_as_percent_of_the_mean_size": 14.7, "mean_absolute_difference_in_changes_between_members_as_percent_of_their_mean_size": 22.6}, "one-shot HSE06 against r²SCAN+rVV10": {"on_each_member's_sign": {"agree": 2, "disagree": 0}, "on_each_pair's_order": {"agree": 1, "disagree": 0}, "mean_difference": -68.0, "mean_absolute_difference_as_percent_of_the_mean_size": 37.5, "mean_absolute_difference_in_changes_between_members_as_percent_of_their_mean_size": 24.1}}}, {"quantity": "the film's gap, in eV", "methods_and_checks": ["Single points, in VASP unless another code is named, on r²SCAN+rVV10 structures that the learned potential PET-MAD searched, at 0 K with static nuclei. One-shot HSE06 is HSE06's energy and levels on r²SCAN+rVV10's orbitals, without self-consistency. The crystals' ionisation energies in HSE06, one-shot or self-consistent, against 9 from photoemission on oxides and GaN: 7% off on average (our mark is 10%), and 3 are too large in size; the changes between them are 71% off (mark 50%), and 24 of 27 go the right way. This missed our marks. A search with twice the effort, from another seed, found a lower form, by over 0.02 J/m², in 3 of 34 films with an ending or moved ions that keep their phase. The largest gain was 0.09 J/m², or 8% of their mean surface energy. The records give the forms so found, but a film with no such start may have missed as much. With hydrogen on the faces, the levels depend on which of several nearly tied arrangements is lowest. In 33 of our first 94 watered films with several forms, those within 0.1 eV of each other differed by over 0.5 eV in the vacuum's step, and by up to 1.9 eV, or 30% of an ionisation energy. One-shot gaps are wider than self-consistent ones by 10% in TiO2, 32% in CeO2, and within 5% of them in our other compounds that had both."], "members": [{"member": "n = 2", "note": "The bare film that its change counts from is only metastable, 0.13 J/m² over one that has left the phase, in r²SCAN+rVV10.", "r²SCAN+rVV10": 5.31, "one-shot HSE06": 6.56}, {"member": "n = 3", "note": "The bare film that its change counts from is only metastable, 0.13 J/m² over one that has left the phase, in r²SCAN+rVV10.", "r²SCAN+rVV10": 5.28, "one-shot HSE06": 6.55}], "agreement": {"margin": 0.05, "one-shot HSE06 against r²SCAN+rVV10": {"on_each_member's_sign": {"agree": 2, "disagree": 0}, "on_each_pair's_order": {"agree": 0, "disagree": 0, "too_close_to_tell": 1}, "mean_difference": 1.26, "mean_absolute_difference_as_percent_of_the_mean_size": 23.8, "mean_absolute_difference_in_changes_between_members_as_percent_of_their_mean_size": null}}}, {"quantity": "the crystal's ionisation energy through the film's faces, as their mean, in eV", "methods_and_checks": ["Single points, in VASP unless another code is named, on r²SCAN+rVV10 structures that the learned potential PET-MAD searched, at 0 K with static nuclei. One-shot HSE06 is HSE06's energy and levels on r²SCAN+rVV10's orbitals, without self-consistency. The crystals' ionisation energies in HSE06, one-shot or self-consistent, against 9 from photoemission on oxides and GaN: 7% off on average (our mark is 10%), and 3 are too large in size; the changes between them are 71% off (mark 50%), and 24 of 27 go the right way. This missed our marks. A search with twice the effort, from another seed, found a lower form, by over 0.02 J/m², in 3 of 34 films with an ending or moved ions that keep their phase. The largest gain was 0.09 J/m², or 8% of their mean surface energy. The records give the forms so found, but a film with no such start may have missed as much. With hydrogen on the faces, the levels depend on which of several nearly tied arrangements is lowest. In 33 of our first 94 watered films with several forms, those within 0.1 eV of each other differed by over 0.5 eV in the vacuum's step, and by up to 1.9 eV, or 30% of an ionisation energy. One-shot gaps are wider than self-consistent ones by 10% in TiO2, 32% in CeO2, and within 5% of them in our other compounds that had both."], "members": [{"member": "n = 2", "note": "The bare film that its change counts from is only metastable, 0.13 J/m² over one that has left the phase, in r²SCAN+rVV10.", "r²SCAN+rVV10": 7.11, "one-shot HSE06": 7.85}, {"member": "n = 3", "note": "The bare film that its change counts from is only metastable, 0.13 J/m² over one that has left the phase, in r²SCAN+rVV10.", "r²SCAN+rVV10": 6.89, "one-shot HSE06": 7.62}], "agreement": {"margin": 0.05, "one-shot HSE06 against r²SCAN+rVV10": {"on_each_member's_sign": {"agree": 2, "disagree": 0}, "on_each_pair's_order": {"agree": 1, "disagree": 0}, "mean_difference": 0.735, "mean_absolute_difference_as_percent_of_the_mean_size": 10.5, "mean_absolute_difference_in_changes_between_members_as_percent_of_their_mean_size": 4.5}}}, {"quantity": "the energy of the change from the bare film, against free H2O at 0 K, in eV for each (H2O taken up)", "methods_and_checks": ["Single points, in VASP unless another code is named, on r²SCAN+rVV10 structures that the learned potential PET-MAD searched, at 0 K with static nuclei. One-shot HSE06 is HSE06's energy and levels on r²SCAN+rVV10's orbitals, without self-consistency. r²SCAN+rVV10's adsorption energies of water, with no vibrations, against 10 heats measured on oxides' powders: 39% off on average (our mark is 25%), and 10 are too large in size; the changes between them are 59% off (mark 50%), and 26 of 33 go the right way. This missed our marks. r²SCAN+rVV10's adsorption energies of water and ammonia, with no vibrations, against 6 from thermal desorption off single faces of TiO2 and MgO: 24% off on average (our mark is 25%), and 5 are too large in size; the changes between them are 40% off (mark 50%), and 6 of 6 go the right way. This met our marks. r²SCAN+rVV10's surface energies with water, against 7 measured on powders: 62% off on average (our mark is 25%), and 0 are too large in size; the changes between them are 92% off (mark 50%), and 13 of 17 go the right way. This missed our marks. A search with twice the effort, from another seed, found a lower form, by over 0.02 J/m², in 3 of 34 films with an ending or moved ions that keep their phase. The largest gain was 0.09 J/m², or 8% of their mean surface energy. The records give the forms so found, but a film with no such start may have missed as much."], "members": [{"member": "n = 2", "note": "The bare film that its change counts from is only metastable, 0.13 J/m² over one that has left the phase, in r²SCAN+rVV10.", "r²SCAN+rVV10": -1.892, "r²SCAN": -1.775, "PBEsol": -1.633, "LDA": -1.978, "one-shot HSE06": -1.649}, {"member": "n = 3", "note": "The bare film that its change counts from is only metastable, 0.13 J/m² over one that has left the phase, in r²SCAN+rVV10.", "r²SCAN+rVV10": -1.695, "r²SCAN": -1.568, "PBEsol": -1.475, "LDA": -1.85, "one-shot HSE06": -1.429}], "agreement": {"margin": 0.03, "all methods": {"on_each_member's_sign": {"agree": 2, "disagree": 0}, "on_each_pair's_order": {"agree": 1, "disagree": 0}}, "r²SCAN against r²SCAN+rVV10": {"on_each_member's_sign": {"agree": 2, "disagree": 0}, "on_each_pair's_order": {"agree": 1, "disagree": 0}, "mean_difference": 0.122, "mean_absolute_difference_as_percent_of_the_mean_size": 6.8, "mean_absolute_difference_in_changes_between_members_as_percent_of_their_mean_size": 5.1}, "PBEsol against r²SCAN+rVV10": {"on_each_member's_sign": {"agree": 2, "disagree": 0}, "on_each_pair's_order": {"agree": 1, "disagree": 0}, "mean_difference": 0.239, "mean_absolute_difference_as_percent_of_the_mean_size": 13.4, "mean_absolute_difference_in_changes_between_members_as_percent_of_their_mean_size": 19.8}, "LDA against r²SCAN+rVV10": {"on_each_member's_sign": {"agree": 2, "disagree": 0}, "on_each_pair's_order": {"agree": 1, "disagree": 0}, "mean_difference": -0.121, "mean_absolute_difference_as_percent_of_the_mean_size": 6.7, "mean_absolute_difference_in_changes_between_members_as_percent_of_their_mean_size": 35.0}, "one-shot HSE06 against r²SCAN+rVV10": {"on_each_member's_sign": {"agree": 2, "disagree": 0}, "on_each_pair's_order": {"agree": 1, "disagree": 0}, "mean_difference": 0.254, "mean_absolute_difference_as_percent_of_the_mean_size": 14.2, "mean_absolute_difference_in_changes_between_members_as_percent_of_their_mean_size": 11.7}}}, {"quantity": "the mean surface stress, in N/m", "methods_and_checks": ["Single points, in VASP unless another code is named, on r²SCAN+rVV10 structures that the learned potential PET-MAD searched, at 0 K with static nuclei. One-shot HSE06 is HSE06's energy and levels on r²SCAN+rVV10's orbitals, without self-consistency. It hasn't been checked against measurements. A search with twice the effort, from another seed, found a lower form, by over 0.02 J/m², in 3 of 34 films with an ending or moved ions that keep their phase. The largest gain was 0.09 J/m², or 8% of their mean surface energy. The records give the forms so found, but a film with no such start may have missed as much."], "members": [{"member": "n = 2", "note": "The bare film that its change counts from is only metastable, 0.13 J/m² over one that has left the phase, in r²SCAN+rVV10.", "r²SCAN+rVV10": 1.73}, {"member": "n = 3", "note": "The bare film that its change counts from is only metastable, 0.13 J/m² over one that has left the phase, in r²SCAN+rVV10.", "r²SCAN+rVV10": -0.19}]}]}